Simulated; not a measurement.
{"formula": "Cs4MgCl6", "space_group": "R-3c", "property": "relaxed structure and formation energy", "method": {"name": "r²SCAN+rVV10", "program": "dft"}, "notes": ["A learned potential took the relaxation's first steps, and DFT finished it. No distortion of lower symmetry was looked for, except any that an order of spins or orbitals brings, so the crystal may be unstable against one.", "The hull is built from a list of measured and predicted phases of these elements, in the same method. Most of those were relaxed by a learned potential and then loosely by DFT, which in a few left the potential's cell as it was.", "A label such as Cs1 counts that element's sites, in the structure's order.", "The formation energy is relative to bcc Cs, hcp Mg and Cl₂ molecules.", "Our list of phases has no other structure of this formula, so none was compared.", "The gap of a halide in r²SCAN+rVV10 is typically 25 to 35% too narrow, by our tests."], "values": {"formation_energy_eV_per_atom": -2.325, "energy_above_hull_meV_per_atom": 21, "cohesive_energy_eV_per_atom": 3.49, "band_gap_eV": 5.24, "gap_is_direct": true, "least_direct_gap_eV": 5.24, "density_g_per_cm3": 3.38, "volume_Å3_per_atom": 34.33, "magnetic_order": "none", "dimensions_of_bonding": 3, "is_polar": false, "nearest_neighbours_Å": {"Mg–Cl": 2.56, "Cs–Cl": 3.35}, "neighbours": {"Cs1": "6 Cl at 3.35 Å", "Cs2": "8 Cl at 3.45 to 3.62 Å", "Mg": "6 Cl at 2.56 Å [MgCl₆ octahedron]", "Cl": "1 Mg at 2.56 Å and 5 Cs at 3.35 to 3.62 Å"}, "lowest_mixture_of_other_formulas": [{"formula": "CsCl", "space_group": "Pm-3m", "share_of_atoms": 0.545, "formation_energy_eV_per_atom": -2.341, "structure_is_from": "the Materials Project"}, {"formula": "CsMgCl3", "space_group": "P6_3/mmc", "share_of_atoms": 0.455, "formation_energy_eV_per_atom": -2.352, "structure_is_from": "the Materials Project"}], "energy_above_that_mixture_meV_per_atom": 21}, "structure": {"cell": {"a": 12.649, "c": 16.354}, "sites": [["Cs", "6a", 0, 0, 0.25], ["Cs", "18e", 0.3615, 0, 0.25], ["Mg", "6b", 0, 0, 0], ["Cl", "36f", 0.018, 0.1735, 0.4099]], "relaxed_in": "r²SCAN+rVV10", "before_relaxation": {"source": "a calculated one from the Alexandria database", "space_group": "R-3c", "cell": {"a": 13.054, "c": 16.59}, "sites": [["Cs", "6a", 0, 0, 0.25], ["Cs", "18e", 0.3678, 0, 0.25], ["Mg", "6b", 0, 0, 0], ["Cl", "36f", 0.0206, 0.1714, 0.4101]]}}, "notes_on_the_results": {"notes": ["The relaxed crystal is itself among the listed phases, one from Alexandria.", "No moments survive from a start with parallel spins.", "The band gap is direct, at Γ."], "on_the_method": {"known_error": "On compounds with a large volume per atom in our tests, it missed measured formation enthalpies by 0.06 eV per atom and volumes by 1.7% on average. Its competing phases and elements may have used any of our builds. Put on one zero, their energies agreed within 0.13 meV per atom in nine of ten, but about one magnetic run in fifty ended in another state."}}, "run_times": {"relaxation_and_ground_state": ["The learned potential PET-MAD, first guess at the structure, which DFT may not use (22 atoms): 15 s on 4 vCPUs (AMD EPYC).", "r²SCAN+rVV10 single point, 2 runs (22 atoms): 17 s (54 k-points) and 34 s (3×3×3 k-mesh, spin-polarised) on 4 vCPUs (Intel Xeon 6975P-C).", "r²SCAN+rVV10 relaxation (22 atoms, 3×3×3 k-mesh, 5 steps): 32 s on 16 vCPUs (Intel Xeon).", "r²SCAN+rVV10 single point with band energies (22 atoms, 3×3×3 k-mesh, bands at 27 k-points): 3 s on one H100 GPU.", "r²SCAN+rVV10 single point with band energies (22 atoms, 3×3×3 k-mesh, bands at 3 k-points): 16 s on 4 vCPUs (Intel Xeon 6975P-C).", "Together these used 14 vCPU-minutes and 3 s of an H100."]}}